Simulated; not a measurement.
{"formula": "Ti3Co2Zn", "space_group": "P4/mmm", "property": "plasma frequency and Fermi velocity", "method": {"name": "r²SCAN", "program": "The DFT code and BoltzTraP2 26.3.1", "known_error": "In our tests on 28 metals, its plasma frequencies missed the measured ones by 13% in the median and were mostly too high, most of all in the magnets Fe and FeSn, at 1.7 and 2.6 times the measured."}, "notes": ["BoltzTraP2 interpolated the bands from 338 irreducible k-points. The sums over the Fermi surface are at 300 K, without spin–orbit coupling. The plasma frequency is Drude's, unscreened. All electrons are taken to have one mean free path λ, which isn't calculated. Correlations that make electrons heavier are left out.", "These are the figures of the magnetic order that is given, and can change much with that order.", "The remaining notes are on the crystal's structure and ground state.", "r²SCAN puts the magnetic metals Cr, Fe and Co too low in energy beside many of their compounds, so one that has been made can seem unstable, most of all where that element is among its competing phases.", "r²SCAN can give a metal moments that are too large, or that the real one lacks, and can choose the wrong order."], "structure": {"cell": {"a": 3.001, "c": 9.326}, "sites": [["Ti", "1a", 0, 0, 0], ["Ti", "2g", 0, 0, 0.3197], ["Co", "2h", 0.5, 0.5, 0.1622], ["Zn", "1d", 0.5, 0.5, 0.5]], "relaxed_in": "r²SCAN", "starting_structure": "a calculated one from the Alexandria database"}, "values": {"plasma_frequency_eV": 2.34, "rms_fermi_velocity_1e5_m_per_s": 2.58, "resistivity_times_mean_free_path_1e-16_ohm_m2": 25.2, "lowest_plasma_frequency_eV": 0.85, "highest_plasma_frequency_eV": 2.81, "resistivity_times_mean_free_path_along_best_axis_1e-16_ohm_m2": 17.7, "resistivity_times_mean_free_path_along_worst_axis_1e-16_ohm_m2": 166}, "ground_state": {"method": "r²SCAN", "program": "dft", "energy_above_hull_meV_per_atom": 26, "magnetic_order": "antiferromagnetic"}, "notes_on_the_results": {"notes": ["The plasma frequency is 2.81 eV in the ab plane and 0.85 along c, with a root mean square of 2.34. On their own k-mesh, these sums have 0.44 states per eV and atom at the Fermi level.", "The resistivity times λ is 17.7 × 10⁻¹⁶ Ω m² in the ab plane and 166 along c, with a harmonic mean of 25.2."]}, "run_times": {"this_property": ["r²SCAN single point with band energies, 5 runs (12 atoms, 512 k-points, spin-polarised): from 17 s (bands at 63 k-points) to 40 s (bands at 320 k-points) on 16 vCPUs (AMD EPYC), summing to 2.4 min.", "BoltzTraP2, band interpolation and Boltzmann transport, 3 runs (12 atoms, 16 bands): from 5 s (63 irreducible k-points) to 6 s (338 irreducible k-points) on 4 vCPUs (Intel Xeon), summing to 16 s.", "Together these used 40 vCPU-minutes."]}}